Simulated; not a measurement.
{"formula": "YAuO3", "space_group": "Pbcm", "property": "spin–orbit splittings at the band edges", "method": {"name": "r²SCAN with spin–orbit coupling", "program": "dft", "known_error": "In our tests on 11 semiconductors with no atom heavier than tellurium, r²SCAN's split-off energies were typically 5% under the measured ones (in Carrier and Wei, arXiv:cond-mat/0403409), while its gaps are usually too narrow, and its spin splittings have had only one test against measurement (Sakano et al., arXiv:1205.3005)."}, "notes": ["The bands, and so the gap, were made self-consistent with spin–orbit coupling, with no atom moved.", "The crystal has an inversion, which with time reversal keeps every level twofold, so no band's spins are split.", "Coordinates of k are in the reciprocal axes of the conventional cell.", "The remaining notes are on the crystal's structure and ground state.", "In our tests on compounds of Rh, Ir, Pd, Pt or Au with oxygen or a halogen, the gap in r²SCAN was typically 30 to 50% narrower than HSE06's, which may itself be too wide."], "structure": {"cell": {"a": 3.788, "b": 12.748, "c": 5.537}, "sites": [["Y", "4d", 0.2372, 0.0765, 0.25], ["Au", "4d", 0.4426, 0.8305, 0.25], ["O", "4c", 0.2939, 0.25, 0], ["O", "8e", 0.2443, 0.5758, 0.0003]], "relaxed_in": "r²SCAN", "starting_structure": "a calculated one from the Alexandria database"}, "values": {"r²SCAN_gap_without_the_coupling_eV": 2.5, "r²SCAN_gap_with_the_coupling_eV": 2.47, "valence_top_at": "near k = (0, 0, 0.4)", "conduction_bottom_at": "near k = (0.08, 0, 0.38)", "valence_spin_splitting_meV": 0, "valence_spin_splitting_coefficient_α_eV_Å": 0, "conduction_spin_splitting_meV": 0, "conduction_spin_splitting_coefficient_α_eV_Å": 0}, "ground_state": {"method": "r²SCAN", "program": "dft", "energy_above_hull_meV_per_atom": 0, "magnetic_order": "none"}, "notes_on_the_results": {"notes": ["Without the coupling, neither edge is a threefold level that lies clear of the other bands, so no split-off energy is given."]}, "run_times": {"this_property": ["r²SCAN+SOC single point with band energies (20 atoms, 32 k-points, with a search for the band edges over many further k-points): 24 s on 16 vCPUs (AMD EPYC)."]}}